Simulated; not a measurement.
{"formula": "OsGe2", "space_group": "C2/m", "property": "Seebeck coefficient against doping and temperature", "of": {"carriers": "electrons"}, "method": {"name": "Boltzmann equation at a constant relaxation time, on r²SCAN's bands with spin–orbit coupling", "program": "The DFT code and BoltzTraP2 26.3.1", "known_error": "In our tests on six undoped semimetals at 300 K, it had the wrong sign in four, and missed the measured coefficients by 9 to 177 μV/K. In later tests with the DFT code on ScAs and WSi₂, whose bands overlap by over 1 eV, it had the right signs, and missed their small coefficients by up to 7 μV/K. In our tests on 18 doped crystals with gaps under 1 eV in r²SCAN, it missed 76 measured coefficients by 24 μV/K in the median, and nine in ten by under 100."}, "notes": ["BoltzTraP2 interpolated the bands from 652 k-points that symmetry leaves distinct, and misses further points near the edges by about 1 meV.", "In an intermetallic compound of a transition metal, HSE06 can make the gap far too wide.", "Each mass is that of one parabolic band with as many electrons and the same conductivity or Seebeck coefficient. Those are of the electrons alone, and count the undoped crystal's own among them.", "The values without an axis are for grains of all orientations side by side. In so low a symmetry the axes are the conductivity's principal ones, which are found anew at each doping and temperature.", "While one sign of carrier conducts, the coefficient depends on how the relaxation time changes with energy, and not on its length. The second set of values has scattering in proportion to the density of states, which in doped crystals missed measurements by more, nearly always falling short, and sometimes had the wrong sign. Among undoped semimetals it had the measured sign in CoSi, NbP, NbAs, TaAs and ScAs, but on r²SCAN's bands not in Fe₂VAl.", "Doping only moves the Fermi level in the static crystal's bands, which is crude at 10²¹ per cm³. Phonon drag and polarons are left out, and whether the crystal can be so doped or so heated isn't calculated."], "caution": "Some of these results are doubtful; see the notes after them.", "structure": {"cell": {"a": 8.995, "b": 3.112, "c": 7.711, "beta": 119.2}, "sites": [["Os", "4i", 0.1545, 0, 0.2012], ["Ge", "4i", 0.144, 0, 0.5321], ["Ge", "4i", 0.3987, 0, 0.1085]], "relaxed_in": "r²SCAN", "starting_structure": "a calculated one from the Materials Project"}, "values": {"net_doping_per_cm3": [1e+18, 1e+19, 1e+20, 1e+21], "seebeck_coefficient_microvolt_per_K": {"300 K": [38, 34, -10, -49], "600 K": [45, 42, 12, -87], "900 K": [40, 38, 19, -95]}, "seebeck_coefficient_with_scattering_by_density_of_states_microvolt_per_K": {"300 K": [32, 30, 2, -19], "600 K": [29, 28, 12, -36], "900 K": [42, 41, 30, -30]}, "seebeck_coefficient_by_axis_microvolt_per_K": {"best conducting": {"300 K": [80, 78, 45, -49], "600 K": [101, 99, 77, -78], "900 K": [100, 99, 86, -60]}, "second": {"300 K": [-24, -29, -65, -54], "600 K": [-40, -43, -71, -101], "900 K": [-58, -60, -78, -128]}, "third": {"300 K": [-71, -76, -102, -42], "600 K": [-53, -56, -82, -79], "900 K": [-40, -42, -60, -100]}}, "conductivity_over_relaxation_time_1e18_per_ohm_m_s": {"300 K": [8.6, 8.5, 8.3, 32], "600 K": [15, 15, 15, 32], "900 K": [23, 23, 23, 34]}, "conductivity_over_relaxation_time_by_axis_1e18_per_ohm_m_s": {"best conducting": {"300 K": [17, 16, 14, 37], "600 K": [28, 28, 25, 38], "900 K": [42, 42, 39, 41]}, "second": {"300 K": [5.9, 5.9, 6.9, 36], "600 K": [11, 11, 12, 37], "900 K": [17, 17, 18, 38]}, "third": {"300 K": [3.1, 3.1, 4.2, 23], "600 K": [6.5, 6.6, 7.2, 22], "900 K": [11, 11, 11, 21]}}, "undoped_seebeck_coefficient_microvolt_per_K": {"300 K": 39, "600 K": 46, "900 K": 40}, "undoped_seebeck_coefficient_with_scattering_by_density_of_states_microvolt_per_K": {"300 K": 33, "600 K": 30, "900 K": 42}, "undoped_seebeck_coefficient_by_axis_microvolt_per_K": {"best conducting": {"300 K": 80, "600 K": 101, "900 K": 100}, "second": {"300 K": -24, "600 K": -40, "900 K": -58}, "third": {"300 K": -71, "600 K": -52, "900 K": -40}}, "undoped_conductivity_over_relaxation_time_1e18_per_ohm_m_s": {"300 K": 8.6, "600 K": 15, "900 K": 23}, "undoped_conductivity_over_relaxation_time_by_axis_1e18_per_ohm_m_s": {"best conducting": {"300 K": 17, "600 K": 28, "900 K": 42}, "second": {"300 K": 5.9, "600 K": 11, "900 K": 17}, "third": {"300 K": 3.1, "600 K": 6.5, "900 K": 11}}, "undoped_carriers_of_each_sign_per_cm3": {"300 K": 8.4e+19, "600 K": 1.7e+20, "900 K": 2.9e+20}, "fermi_level_above_the_conduction_band_bottom_eV": {"300 K": [0.02, 0.02, 0.04, 0.21], "600 K": [0.02, 0.02, 0.04, 0.2], "900 K": [0.02, 0.02, 0.04, 0.18]}, "conductivity_mass_in_electron_masses": {"300 K": [0.86, 0.86, 0.85, 0.88], "600 K": [0.86, 0.86, 0.86, 0.9], "900 K": [0.9, 0.9, 0.9, 0.95]}, "seebeck_mass_in_electron_masses": {"300 K": [1.7, 1.7, 1.6, 1.7], "600 K": [1.6, 1.6, 1.6, 1.7], "900 K": [1.7, 1.7, 1.7, 1.7]}, "highest_power_factor_over_relaxation_time_1e10_W_per_m_K2_s": {"300 K": 7.6, "600 K": 24, "900 K": 30}, "doping_at_that_power_factor_per_cm3": {"300 K": 1e+21, "600 K": 1e+21, "900 K": 1e+21}, "seebeck_coefficient_at_that_power_factor_microvolt_per_K": {"300 K": -49, "600 K": -87, "900 K": -95}, "overlap_of_these_bands_eV": 0.07}, "ground_state": {"method": "r²SCAN", "program": "dft", "energy_above_hull_meV_per_atom": 0, "magnetic_order": "none"}, "notes_on_the_results": {"notes": ["The undoped crystal's own electrons and holes change the coefficient by 10 μV/K or more up to 10²⁰ per cm³ at 300 K, up to 10²⁰ at 600 K and up to 10²¹ at 900 K, and the second set's often at heavier doping and lower temperature too. Those values, of which some even have their sign reversed, hang on the overlap, and on giving electrons and holes the same relaxation time. HSE06 gives these bands a gap of 0.22 eV.", "The bands have an overlap of 0.07 eV, against an overlap of 0.09 eV without spin–orbit coupling. A narrow gap or an overlap can change much with the method, and these results with it.", "Within 0.3 eV of their bottom, the conduction bands have minima at a point near k = (0.92, 0.25, −0.02) (2 valleys). Here k is in the reciprocal axes of the conventional cell. Valleys with a barrier of under 15 meV between them count as one.", "If the real crystal has a gap, even HSE06 may leave it too narrow or closed, since the structure was relaxed without one, which can move the bonds that set it.", "The undoped values hang on the overlap, and the coefficient above all on the assumption that electrons and holes have the same relaxation time.", "The highest power factor is sought among the dopings of 10¹⁷ to 10²¹ per cm³ that give the coefficient the carriers' own sign, and leave the Fermi level within 0.5 eV of the overlap. At 300, 600 and 900 K it is still rising at one of those limits. At 300, 600 and 900 K its coefficient is under 100 μV/K in size, so the carriers' own conduction of heat would leave a poor thermoelectric.", "The remaining notes are on the crystal's structure and ground state.", "The ground state's bands, in r²SCAN, touch or overlap only slightly, and that functional can close a real gap."]}, "run_times": {"this_property": ["r²SCAN+SOC single point with band energies, 3 runs (6 atoms, 675 k-points): from 14 s (bands at 128 k-points) to 26 s (bands at 299 k-points) on 16 vCPUs (AMD EPYC), summing to 63 s.", "BoltzTraP2, band interpolation and Boltzmann transport (6 atoms, 4 bands, 652 irreducible k-points): 10 s on 4 vCPUs (Intel Xeon).", "BoltzTraP2, band interpolation and search for valleys (6 atoms, 4 bands, 652 irreducible k-points): 10 s on 4 vCPUs (Intel Xeon).", "Together these used 18 vCPU-minutes."]}}